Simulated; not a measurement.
{"formula": "Cu2ScO4", "space_group": "I4_1/a", "property": "electronic permittivity and Born charges", "method": {"name": "HSE06 perturbation theory, with the ions held, on the structure from r²SCAN, in its magnetic order and averaged over that order's domains", "program": "dft", "known_error": "In our tests of HSE06 on 15 magnetic insulators, beside four in which it gave no value or didn't finish, the electronic permittivity was typically 6% from the measured one, and no crystal's mean error was much over 10%, except in two compounds of Eu, whose values were 20 and 51% too high."}, "notes": ["The structure's stability wasn't tested in HSE06.", "The remaining notes are on the crystal's structure and ground state.", "r²SCAN can choose the wrong magnetic order, or give one to a crystal that really has none."], "caution": "Some of these results are doubtful; see the notes after them.", "values": {"electronic_permittivity": null, "refractive_index": null, "principal_refractive_indices": null, "birefringence": null, "reflectance_below_the_gap": null, "electronic_polarisability_Å3_per_formula_unit": null, "electronic_permittivity_tensor": null, "born_charges_e": null}, "structure": {"origin_choice": 2, "cell": {"a": 5.435, "c": 9.365}, "sites": [["Cu", "8c", 0, 0, 0], ["Sc", "4b", 0, 0.25, 0.625], ["O", "16f", 0.1548, 0.0547, 0.8219]], "relaxed_in": "r²SCAN", "starting_structure": "a calculated one from the Alexandria database"}, "ground_state": {"method": "r²SCAN", "program": "dft", "energy_above_hull_meV_per_atom": 5, "magnetic_order": "antiferromagnetic"}, "notes_on_the_results": {"notes": ["The numbers that follow are only as calculated, and are too unsure to count as results. The response to a field didn't converge with the k-points of our usual mesh, and a run on a finer one gave no result.", "Electronic permittivity ε∞, with the ions held: 5.88 in the plane of a and b and 7.38 along c, with a mean of 6.38. Well below the gap and above the vibrations, the mean gives a refractive index of 2.526, and the birefringence is 0.290, with the higher index for a field along c.", "Born charges in e, as means over directions: Cu +1.88 (principal values +1.01, +2.05 and +2.60), Sc +4.09, O −1.97 (principal values −2.24, −2.09 and −1.57).", "Where the gap without exact exchange is narrow or closed, as it is here, HSE06's electronic permittivity can be far off.", "The remaining notes are on the crystal's structure and ground state.", "In its magnetic order, a distortion strains the crystal by up to 2.2% and shifts atoms by up to 0.04 Å, which is averaged out in the structure that is given.", "Without a U, the gap in r²SCAN of a compound with moments on an open d shell can be several times too narrow."]}, "run_times": {"this_property": ["HSE06 single point (28 atoms, 32 k-points, spin-polarised): 8.0 min on 16 vCPUs (AMD EPYC).", "HSE06 DFPT permittivity and Born charges with their ground state (28 atoms, 32 k-points, spin-polarised): 61 min on 32 vCPUs (AMD EPYC).", "PBEsol+U single point, 3 runs (28 atoms, spin-polarised): from 26 s (48 k-points) to 1.7 min (168 k-points) on 16 vCPUs (AMD EPYC), summing to 2.6 min.", "PBEsol+U search for the lowest filling of the orbitals (28 atoms, 12 k-points, spin-polarised, light settings): 55 s on 4 vCPUs (Intel Xeon).", "PBEsol+U single point with band energies, 2 runs (28 atoms, 168 k-points, spin-polarised): 2.4 min (bands at 45 k-points) and 8.2 min (bands at 274 k-points) on 16 vCPUs (AMD EPYC).", "HSE06 DFPT permittivity and Born charges with their ground state, unfinished (28 atoms, 140 k-points, spin-polarised): 20 h on 32 vCPUs (AMD EPYC).", "Together these used 679 vCPU-hours."]}}